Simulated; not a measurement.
{"formula": "CuAu8Si2", "space_group": "Immm", "property": "plasma frequency and Fermi velocity", "method": {"name": "r²SCAN", "program": "The DFT code and BoltzTraP2 26.3.1", "known_error": "In our tests on 28 metals, its plasma frequencies missed the measured ones by 13% in the median and were mostly too high, most of all in the magnets Fe and FeSn, at 1.7 and 2.6 times the measured."}, "notes": ["BoltzTraP2 interpolated the bands from 2348 irreducible k-points. The sums over the Fermi surface are at 300 K, without spin–orbit coupling. The plasma frequency is Drude's, unscreened. All electrons are taken to have one mean free path λ, which isn't calculated. Correlations that make electrons heavier are left out."], "values": {"plasma_frequency_eV": 5.71, "rms_fermi_velocity_1e5_m_per_s": 8.59, "resistivity_times_mean_free_path_1e-16_ohm_m2": 13.5, "lowest_plasma_frequency_eV": 5.01, "highest_plasma_frequency_eV": 6.16, "resistivity_times_mean_free_path_along_best_axis_1e-16_ohm_m2": 11.9, "resistivity_times_mean_free_path_along_worst_axis_1e-16_ohm_m2": 16.2}, "structure": {"cell": {"a": 4.525, "b": 7.891, "c": 10.762}, "sites": [["Cu", "2a", 0, 0, 0], ["Au", "4h", 0, 0.2899, 0.5], ["Au", "4i", 0, 0, 0.2672], ["Au", "8l", 0, 0.3199, 0.1328], ["Si", "4j", 0.5, 0, 0.1711]], "relaxed_in": "r²SCAN", "starting_structure": "a calculated one from the Alexandria database"}, "ground_state": {"method": "r²SCAN", "program": "dft", "energy_above_hull_meV_per_atom": 109, "magnetic_order": "none"}, "notes_on_the_results": {"notes": ["The plasma frequency is 6.16 eV along a, 5.89 along c and 5.01 along b, with a root mean square of 5.71. On their own k-mesh, these sums have 0.30 states per eV and atom at the Fermi level.", "The resistivity times λ is 11.9 × 10⁻¹⁶ Ω m² along a, 13.0 along c and 16.2 along b, with a harmonic mean of 13.5.", "The remaining notes are on the crystal's structure and ground state.", "The crystal's relaxation began in space group C2/m with 11 atoms in the primitive cell, and ended within 0.03 Å of the higher symmetry of space group Immm."]}, "run_times": {"this_property": ["r²SCAN single point with band energies, 9 runs (11 atoms, 288 k-points): from 15 s (bands at 320 k-points) to 78 s (bands at 783 k-points) on 16 vCPUs, summing to 5.2 min.", "BoltzTraP2, band interpolation and Boltzmann transport, 4 runs (11 atoms, 6 bands): from 7 s (110 irreducible k-points) to 25 s (2,348 irreducible k-points) on 4 vCPUs (AMD EPYC), summing to 47 s.", "Together these used 86 vCPU-minutes."]}}